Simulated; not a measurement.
{"formula": "Fr2LiMnO4", "space_group": "Cmc2_1", "property": "a calculation that gave no result", "of": {"calculation": "magnetocrystalline anisotropy", "settings": {"functional": "r2SCAN", "self-consistent": false}}, "method": {"name": "magnetocrystalline anisotropy, for the crystal as relaxed in r²SCAN+U (U = 1.7 eV on Mn)", "program": "dft"}, "notes": ["The remaining notes are on the crystal's structure and ground state.", "Nearly all the compounds of Fr from which the hull is built are copies of like elements' compounds, so a missing competing phase is likelier than usual.", "In our tests on oxides, the gap in r²SCAN with a U missed measured ones by 0.5 eV on average, and was about as often too wide as too narrow.", "r²SCAN+U can choose the wrong magnetic order, or give one to a crystal that really has none."], "caution": "The crystal's structure or ground state is in some doubt; see the notes after the results.", "structure": {"cell": {"a": 6.064, "b": 12.461, "c": 8.289}, "sites": [["Fr", "4a", 0, 0.0742, 0], ["Fr", "4a", 0, 0.3942, 0.1393], ["Li", "4a", 0, 0.2095, 0.4176], ["Mn", "4a", 0, 0.2976, 0.6991], ["O", "4a", 0, 0.1651, 0.6467], ["O", "4a", 0, 0.3582, 0.5153], ["O", "8b", 0.2317, 0.329, 0.8022]], "relaxed_in": "r²SCAN+U (U = 1.7 eV on Mn)", "starting_structure": "a guess, made by putting other elements into another crystal's structure, with its cell estimated from like compounds, by learned potentials and a fit to DFT's volumes"}, "ground_state": {"method": "r²SCAN+U", "program": "dft", "energy_above_hull_meV_per_atom": 0, "magnetic_order": "antiferromagnetic", "kind_of_order_is_decided_in_this_method": false}, "notes_on_the_results": {"notes": ["The anisotropy is not settled, since the spins' response to spin–orbit coupling comes out unstable in second variation. Self-consistent runs, which don't need that response, weren't made. An unstable response may be the method's fault, or the calculated collinear order may be no minimum.", "The remaining notes are on the crystal's structure and ground state.", "The magnetic order is undecided, since the lowest states are too close to rank with confidence.", "The gap depends on the order: in r²SCAN+U and on the same k-points, another state, with a net moment of 2.0 μB per formula unit, has a gap that is 0.06 eV narrower."]}, "run_times": {"this_calculation": ["r²SCAN single point with force-theorem magnetic anisotropy, stopped by an error, 3 runs (16 atoms, 36 k-points, spin-polarised): 54 s to 2.1 min each on 16 vCPUs, summing to 4.4 min.", "r²SCAN single point (16 atoms, 36 k-points, spin-polarised): 36 s on 4 vCPUs (AMD EPYC).", "pymatgen, Ewald sums of magnetic dipoles: 2 s on 4 vCPUs (AMD EPYC).", "Together these used 72 vCPU-minutes."]}}